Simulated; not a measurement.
{"material": "amorphous Al₀.₈Sc₀.₂O₁.₅ on Si", "family": "amorphous insulators on silicon, germanium and other cubic channels", "design": {"channel": "Si", "host": "Al", "guest": "Sc", "share": 0.2, "nitrogen": 0}, "what": "one periodic stack of amorphous Al₀.₈Sc₀.₂O₁.₅ and Si(001), with two interfaces", "formula": "Al43Sc11O97Si88", "method": "A stack is periodic, with two abrupt interfaces on Si(001), and has no native oxide, interlayer, hydrogen or fixed charge. The insulator has just enough extra anions to take the electrons of the faces' cut bonds. The insulator was melted and quenched between the faces by the learned potential PET-MAD, with every mass set to 25 u, under restraints that keep the channel whole, its back bonds free of anions, the anions apart and the film unpolarised. Then r²SCAN relaxed it for up to about eight steps at one k-point, with the channel's inner planes held, and lined up the two sides by the potentials at their atoms. The insulator's edges are medians over 6 cells of the glass alone, which PET-MAD quenched and r²SCAN relaxed. They are from PBE0 with 1/ε∞ of exact exchange, in one snapshot of PET-MAD's zero-point and 300 K vibrations. The channel's edges are HSE06's at r²SCAN's lattice, with the valence edge raised as spin–orbit coupling raises r²SCAN's. The code is our DFT code, but for the channel's lattice and spin–orbit shift and the glass's ε∞, which are VASP's.", "check_against_measurements": {"summary": "This method failed its check, against internal photoemission from one group on 12 channels and photoemission from seven groups on silicon. Between channels, a change in the insulator's conduction edge over the channel's valence edge was 0.68 eV off (root mean square), where 0.5 was allowed and predicting no change gives 0.70. A change of insulator was 0.69 eV off for electrons, against 0.64, and 0.87 for holes, against 0.92. Without silica, both were about twice as far off as predicting no change. Against internal photoemission, the conduction edges of insulators other than silica lay 0.5 eV too low on silicon, on average, and 0.5 eV too high on germanium. Barriers for holes were 0.7 eV too high on average, and Al₂O₃'s and HfO₂'s on silicon 0.9 to 2.3 eV too high. Nine of the alloy channels weren't compared, SiGe among them. The channel's gap, which the barrier for electrons subtracts, is unchecked, as are the density, the permittivity and the bonds.", "properties": {}}, "caveats": ["The potential feels no long-range field, and it sets where the ions near the interface end up, and so the interface's dipole. Melting eight pairs again in r²SCAN moved their mean barriers by up to 0.7 eV, and the standard errors leave that out.", "A stack has a gap if r²SCAN gives it over 0.3 eV at its one k-point. The others are averaged in, and the mean is unsound if they are the majority.", "By our own rule, a cell is partly crystallised if its cations' strongest Bragg peak is over half a perfect crystal's. Glassy ones have 0.15 to 0.4 of it, and some lie between.", "The hybrid's gaps of these glasses can miss those of real films by about 2 eV either way. Silica's is 9.9 eV against a measured 8.9 (Afanas'ev and Stesmans, 2000)."], "why_null": "On silicon, melts by this potential put the conduction edges of Al₂O₃, AlN and ZrO₂ 0.9 to 1.7 eV below those from internal photoemission, so such melts' barriers are left null where the cations are mostly Al or mostly Zr.", "against_photoemission": "This very pair wasn't compared. In the check's Al₂O₃ on Si, the insulator's conduction edge over the channel's valence edge is 1.37 eV below the median of 4 series of measurements (whose values span 0.6 eV), and the barrier for holes is 1.87 eV above the median of 6 series of measurements (whose values span 1.0 eV). This design may miss by another amount.", "this_stack": {"electron_barrier_ev": null, "hole_barrier_ev": null, "r2scan_gap_at_one_k_point_ev": 0.997}, "mean_of_all_stacks": {"electron_barrier_ev": null, "hole_barrier_ev": null, "percent_with_a_gap": 70.0}, "partly_crystallised": false, "strongest_bragg_peak_of_the_cations": 0.346, "mean_atom_of_the_channel_faces": {"bonds_to_insulator_anions": 2.0, "bonds_to_insulator_cations": 0.0, "bonds_along_the_face": 0.0, "share_with_under_four_bonds": 0.0}, "largest_force_left_ev_angstrom": 0.14, "quench_ps": 13.8, "structure_from_learned_potential": {"lattice_angstrom": [[10.88, 0.0, 0.0], [0.0, 10.88, 0.0], [0.0, 0.0, 31.896]], "sites_fractional": [["Si", 0.0083, 0.0063, 0.4152], ["Si", 0.193, 0.2256, 0.4337], ["Si", 0.9866, 0.4773, 0.4195], ["Si", 0.2668, 0.7713, 0.4238], ["Si", 0.476, 0.9757, 0.4322], ["Si", 0.7678, 0.2802, 0.4229], ["Si", 0.5108, 0.5214, 0.4316], ["Si", 0.7265, 0.7261, 0.4272], ["Si", 0.1266, 0.3678, 0.3806], ["Si", 0.3677, 0.1297, 0.393], ["Si", 0.1341, 0.876, 0.378], ["Si", 0.3786, 0.6273, 0.3848], ["Si", 0.6195, 0.3851, 0.3847], ["Si", 0.8659, 0.1284, 0.381], ["Si", 0.618, 0.874, 0.3866], ["Si", 0.8733, 0.6278, 0.3841], ["Si", 0.9968, 0.2479, 0.339], ["Si", 0.2583, 0.0091, 0.3411], ["Si", 0.0004, 0.7497, 0.3406], ["Si", 0.2538, 0.5002, 0.3419], ["Si", 0.4949, 0.2497, 0.3451], ["Si", 0.7445, 0.9959, 0.3417], ["Si", 0.5012, 0.7492, 0.3412], ["Si", 0.7484, 0.5022, 0.3409], ["Si", 0.125, 0.125, 0.2985], ["Si", 0.375, 0.375, 0.2985], ["Si", 0.125, 0.625, 0.2985], ["Si", 0.375, 0.875, 0.2985], ["Si", 0.625, 0.125, 0.2985], ["Si", 0.875, 0.375, 0.2985], ["Si", 0.625, 0.625, 0.2985], ["Si", 0.875, 0.875, 0.2985], ["Si", 0.0, 0.0, 0.2558], ["Si", 0.25, 0.25, 0.2558], ["Si", 0.0, 0.5, 0.2558], ["Si", 0.25, 0.75, 0.2558], ["Si", 0.5, 0.0, 0.2558], ["Si", 0.75, 0.25, 0.2558], ["Si", 0.5, 0.5, 0.2558], ["Si", 0.75, 0.75, 0.2558], ["Si", 0.125, 0.375, 0.2132], ["Si", 0.375, 0.125, 0.2132], ["Si", 0.125, 0.875, 0.2132], ["Si", 0.375, 0.625, 0.2132], ["Si", 0.625, 0.375, 0.2132], ["Si", 0.875, 0.125, 0.2132], ["Si", 0.625, 0.875, 0.2132], ["Si", 0.875, 0.625, 0.2132], ["Si", 0.0, 0.25, 0.1705], ["Si", 0.25, 0.0, 0.1705], ["Si", 0.0, 0.75, 0.1705], ["Si", 0.25, 0.5, 0.1705], ["Si", 0.5, 0.25, 0.1705], ["Si", 0.75, 0.0, 0.1705], ["Si", 0.5, 0.75, 0.1705], ["Si", 0.75, 0.5, 0.1705], ["Si", 0.125, 0.125, 0.1279], ["Si", 0.375, 0.375, 0.1279], ["Si", 0.125, 0.625, 0.1279], ["Si", 0.375, 0.875, 0.1279], ["Si", 0.625, 0.125, 0.1279], ["Si", 0.875, 0.375, 0.1279], ["Si", 0.625, 0.625, 0.1279], ["Si", 0.875, 0.875, 0.1279], ["Si", 0.9961, 0.9992, 0.0814], ["Si", 0.2534, 0.251, 0.0864], ["Si", 0.0022, 0.4966, 0.0853], ["Si", 0.2499, 0.7536, 0.0844], ["Si", 0.4998, 0.9982, 0.0845], ["Si", 0.7522, 0.2483, 0.0817], ["Si", 0.5008, 0.4966, 0.0839], ["Si", 0.7513, 0.7529, 0.0849], ["Si", 0.1354, 0.3761, 0.0429], ["Si", 0.3748, 0.127, 0.0435], ["Si", 0.1263, 0.8735, 0.0388], ["Si", 0.3765, 0.6275, 0.0427], ["Si", 0.6259, 0.3748, 0.0386], ["Si", 0.8721, 0.1226, 0.0338], ["Si", 0.6252, 0.8754, 0.0403], ["Si", 0.8784, 0.6257, 0.0445], ["Si", 0.0387, 0.2304, 0.0002], ["Si", 0.2393, 0.0202, 0.9986], ["Si", 0.0162, 0.7248, 0.9985], ["Si", 0.2339, 0.5271, 0.9987], ["Si", 0.5079, 0.2335, 0.9974], ["Si", 0.71, 0.0168, 0.9908], ["Si", 0.5248, 0.7242, 0.9996], ["Si", 0.7393, 0.5252, 0.0001], ["O", 0.4344, 0.408, 0.5655], ["O", 0.4677, 0.7665, 0.9535], ["O", 0.6028, 0.1213, 0.9841], ["O", 0.9424, 0.0955, 0.8203], ["O", 0.0559, 0.5043, 0.6675], ["Al", 0.0854, 0.9952, 0.7011], ["Al", 0.5983, 0.4532, 0.6902], ["O", 0.4652, 0.3722, 0.6709], ["O", 0.9405, 0.3028, 0.6486], ["Al", 0.157, 0.5685, 0.7097], ["O", 0.1034, 0.1039, 0.4375], ["O", 0.6994, 0.1164, 0.8673], ["O", 0.3992, 0.8123, 0.5774], ["Sc", 0.3826, 0.6278, 0.9139], ["O", 0.5123, 0.5131, 0.9034], ["O", 0.7398, 0.4218, 0.6625], ["Al", 0.6807, 0.1297, 0.7649], ["O", 0.1723, 0.6935, 0.669], ["Al", 0.904, 0.441, 0.6756], ["O", 0.9102, 0.1224, 0.5959], ["O", 0.7868, 0.3662, 0.5701], ["O", 0.595, 0.8912, 0.8675], ["O", 0.4247, 0.8214, 0.6684], ["Sc", 0.835, 0.2478, 0.8503], ["O", 0.1239, 0.6244, 0.9846], ["Sc", 0.1269, 0.5527, 0.8505], ["O", 0.7522, 0.3899, 0.8816], ["Al", 0.9588, 0.7284, 0.7742], ["Al", 0.7599, 0.3015, 0.5157], ["Al", 0.9488, 0.0246, 0.7726], ["Al", 0.3278, 0.7463, 0.7831], ["O", 0.6326, 0.8927, 0.5447], ["Al", 0.5772, 0.7502, 0.6705], ["O", 0.5984, 0.2039, 0.6283], ["O", 0.0559, 0.1078, 0.7404], ["Al", 0.9397, 0.7603, 0.9034], ["Al", 0.2008, 0.8236, 0.8606], ["O", 0.0074, 0.8769, 0.7712], ["O", 0.9794, 0.6232, 0.8164], ["O", 0.4473, 0.4831, 0.4753], ["O", 0.6505, 0.5573, 0.8269], ["O", 0.1094, 0.4114, 0.7979], ["O", 0.2266, 0.4236, 0.7202], ["O", 0.2559, 0.2879, 0.6377], ["O", 0.5575, 0.6107, 0.6955], ["Al", 0.7694, 0.3694, 0.761], ["O", 0.2667, 0.1602, 0.8048], ["O", 0.4444, 0.0779, 0.5501], ["O", 0.2713, 0.6146, 0.5319], ["Sc", 0.3844, 0.075, 0.7629], ["O", 0.791, 0.0124, 0.754], ["O", 0.6789, 0.8184, 0.7051], ["O", 0.704, 0.9574, 0.9431], ["Sc", 0.4331, 0.2797, 0.607], ["O", 0.6725, 0.2149, 0.7186], ["O", 0.9305, 0.914, 0.4445], ["O", 0.0919, 0.7346, 0.8869], ["Sc", 0.4513, 0.9318, 0.9227], ["O", 0.2127, 0.7182, 0.8186], ["Al", 0.2858, 0.7768, 0.6927], ["Sc", 0.7736, 0.2696, 0.6209], ["O", 0.891, 0.3667, 0.4331], ["Sc", 0.6238, 0.6347, 0.7653], ["Al", 0.9113, 0.9991, 0.6364], ["Al", 0.2553, 0.7447, 0.5656], ["O", 0.7179, 0.1401, 0.5364], ["O", 0.069, 0.0577, 0.65], ["Al", 0.0344, 0.8473, 0.5627], ["O", 0.9369, 0.9558, 0.5293], ["Al", 0.7879, 0.9304, 0.7059], ["Al", 0.4216, 0.5252, 0.5282], ["O", 0.769, 0.4749, 0.5045], ["O", 0.3701, 0.8693, 0.4427], ["Sc", 0.1699, 0.2663, 0.7635], ["Al", 0.5567, 0.7745, 0.5683], ["Al", 0.6951, 0.6219, 0.5069], ["O", 0.4176, 0.0739, 0.8724], ["O", 0.8162, 0.4857, 0.9595], ["O", 0.0458, 0.5038, 0.4669], ["O", 0.5486, 0.6398, 0.5346], ["O", 0.7949, 0.6958, 0.7803], ["Al", 0.2632, 0.1184, 0.8589], ["Al", 0.0369, 0.3589, 0.5003], ["Al", 0.053, 0.6378, 0.6357], ["Al", 0.8034, 0.7287, 0.6041], ["O", 0.3621, 0.8148, 0.8775], ["O", 0.9671, 0.1707, 0.8923], ["Al", 0.8625, 0.5017, 0.5519], ["Sc", 0.0841, 0.2223, 0.6269], ["O", 0.7022, 0.2564, 0.4668], ["Al", 0.7268, 0.9664, 0.8889], ["Al", 0.3445, 0.9758, 0.5741], ["O", 0.3076, 0.4973, 0.9552], ["Al", 0.9943, 0.0302, 0.8671], ["O", 0.9433, 0.7713, 0.9572], ["O", 0.3363, 0.0438, 0.6232], ["O", 0.3653, 0.9089, 0.794], ["O", 0.0308, 0.6157, 0.7414], ["O", 0.2853, 0.5179, 0.8752], ["Al", 0.3779, 0.9834, 0.67], ["Sc", 0.3748, 0.3653, 0.9072], ["Al", 0.8776, 0.1027, 0.542], ["O", 0.9254, 0.2429, 0.5141], ["Al", 0.9106, 0.8398, 0.4908], ["O", 0.8859, 0.9097, 0.8814], ["Al", 0.62, 0.1275, 0.6764], ["O", 0.8498, 0.4429, 0.8046], ["O", 0.1712, 0.2929, 0.4788], ["O", 0.2431, 0.9355, 0.7021], ["O", 0.1546, 0.9856, 0.8636], ["Al", 0.5856, 0.037, 0.5261], ["O", 0.6255, 0.6208, 0.4478], ["O", 0.1896, 0.7008, 0.4586], ["O", 0.8455, 0.6341, 0.8838], ["O", 0.0208, 0.473, 0.5415], ["O", 0.9428, 0.9134, 0.689], ["O", 0.1126, 0.7127, 0.5907], ["O", 0.8927, 0.6197, 0.6302], ["O", 0.4455, 0.2755, 0.9541], ["O", 0.005, 0.43, 0.8865], ["Al", 0.9838, 0.4871, 0.7753], ["Al", 0.0674, 0.29, 0.908], ["Al", 0.4742, 0.8489, 0.8343], ["O", 0.3135, 0.9786, 0.9565], ["O", 0.196, 0.9028, 0.5575], ["O", 0.632, 0.6252, 0.9869], ["O", 0.5446, 0.104, 0.7943], ["O", 0.9095, 0.86, 0.6035], ["O", 0.5497, 0.0209, 0.4723], ["Al", 0.8124, 0.5939, 0.8279], ["O", 0.3047, 0.2006, 0.7236], ["O", 0.2883, 0.6804, 0.7356], ["Al", 0.8608, 0.4835, 0.9085], ["O", 0.2174, 0.2477, 0.8897], ["O", 0.9058, 0.405, 0.7308], ["Al", 0.121, 0.6194, 0.4999], ["O", 0.6416, 0.7476, 0.6176], ["O", 0.0182, 0.7422, 0.5167], ["Al", 0.6057, 0.4472, 0.8649], ["O", 0.7513, 0.2416, 0.7942], ["O", 0.1317, 0.1185, 0.9847], ["O", 0.759, 0.0368, 0.6627], ["O", 0.7787, 0.7477, 0.4771], ["Al", 0.3178, 0.3281, 0.6885], ["O", 0.4843, 0.7202, 0.7981], ["O", 0.494, 0.0491, 0.6998], ["O", 0.5126, 0.312, 0.8576], ["O", 0.6434, 0.4556, 0.7447], ["O", 0.0239, 0.3135, 0.9589], ["Al", 0.5463, 0.1555, 0.8493], ["O", 0.7936, 0.6521, 0.5548]]}, "structure_after_r2scan": {"lattice_angstrom": [[10.88, 0.0, 0.0], [0.0, 10.88, 0.0], [0.0, 0.0, 31.896]], "sites_fractional": [["Si", 0.0087, 0.0082, 0.4163], ["Si", 0.1887, 0.2284, 0.4335], ["Si", 0.9849, 0.4794, 0.4178], ["Si", 0.2658, 0.7743, 0.4274], ["Si", 0.4744, 0.9792, 0.4335], ["Si", 0.773, 0.2817, 0.4257], ["Si", 0.5085, 0.519, 0.431], ["Si", 0.7227, 0.7267, 0.426], ["Si", 0.1244, 0.3679, 0.3799], ["Si", 0.3662, 0.132, 0.3941], ["Si", 0.1336, 0.876, 0.38], ["Si", 0.374, 0.6287, 0.3865], ["Si", 0.6225, 0.383, 0.3861], ["Si", 0.8658, 0.1294, 0.3824], ["Si", 0.6153, 0.8773, 0.3872], ["Si", 0.8699, 0.6288, 0.3834], ["Si", 0.9952, 0.2469, 0.3389], ["Si", 0.2575, 0.0085, 0.3418], ["Si", 0.0014, 0.7508, 0.3409], ["Si", 0.2535, 0.5006, 0.3418], ["Si", 0.4957, 0.2492, 0.3453], ["Si", 0.745, 0.9969, 0.342], ["Si", 0.4993, 0.7485, 0.3417], ["Si", 0.7471, 0.5007, 0.3406], ["Si", 0.125, 0.125, 0.2985], ["Si", 0.375, 0.375, 0.2985], ["Si", 0.125, 0.625, 0.2985], ["Si", 0.375, 0.875, 0.2985], ["Si", 0.625, 0.125, 0.2985], ["Si", 0.875, 0.375, 0.2985], ["Si", 0.625, 0.625, 0.2985], ["Si", 0.875, 0.875, 0.2985], ["Si", 0.0, 0.0, 0.2558], ["Si", 0.25, 0.25, 0.2558], ["Si", 0.0, 0.5, 0.2558], ["Si", 0.25, 0.75, 0.2558], ["Si", 0.5, 0.0, 0.2558], ["Si", 0.75, 0.25, 0.2558], ["Si", 0.5, 0.5, 0.2558], ["Si", 0.75, 0.75, 0.2558], ["Si", 0.125, 0.375, 0.2132], ["Si", 0.375, 0.125, 0.2132], ["Si", 0.125, 0.875, 0.2132], ["Si", 0.375, 0.625, 0.2132], ["Si", 0.625, 0.375, 0.2132], ["Si", 0.875, 0.125, 0.2132], ["Si", 0.625, 0.875, 0.2132], ["Si", 0.875, 0.625, 0.2132], ["Si", 0.0, 0.25, 0.1705], ["Si", 0.25, 0.0, 0.1705], ["Si", 0.0, 0.75, 0.1705], ["Si", 0.25, 0.5, 0.1705], ["Si", 0.5, 0.25, 0.1705], ["Si", 0.75, 0.0, 0.1705], ["Si", 0.5, 0.75, 0.1705], ["Si", 0.75, 0.5, 0.1705], ["Si", 0.125, 0.125, 0.1279], ["Si", 0.375, 0.375, 0.1279], ["Si", 0.125, 0.625, 0.1279], ["Si", 0.375, 0.875, 0.1279], ["Si", 0.625, 0.125, 0.1279], ["Si", 0.875, 0.375, 0.1279], ["Si", 0.625, 0.625, 0.1279], ["Si", 0.875, 0.875, 0.1279], ["Si", 0.9977, 0.9975, 0.082], ["Si", 0.253, 0.2507, 0.0869], ["Si", 0.0026, 0.496, 0.086], ["Si", 0.2507, 0.7521, 0.0849], ["Si", 0.5002, 0.9975, 0.0855], ["Si", 0.7526, 0.2463, 0.0821], ["Si", 0.5016, 0.4955, 0.0849], ["Si", 0.7511, 0.7525, 0.0855], ["Si", 0.1322, 0.373, 0.0434], ["Si", 0.3753, 0.1253, 0.045], ["Si", 0.1275, 0.8719, 0.0394], ["Si", 0.3753, 0.6232, 0.0438], ["Si", 0.6256, 0.3735, 0.0399], ["Si", 0.8719, 0.1173, 0.0345], ["Si", 0.6225, 0.8729, 0.0412], ["Si", 0.8782, 0.6247, 0.0458], ["Si", 0.0367, 0.2249, 0.0016], ["Si", 0.242, 0.0186, 0.0004], ["Si", 0.017, 0.7221, 0.0005], ["Si", 0.2324, 0.5225, 0.0006], ["Si", 0.5087, 0.2309, 0.0001], ["Si", 0.7068, 0.0123, 0.9925], ["Si", 0.5242, 0.7192, 0.0016], ["Si", 0.7397, 0.5226, 0.0026], ["O", 0.4307, 0.393, 0.5639], ["O", 0.4655, 0.7575, 0.955], ["O", 0.6083, 0.1242, 0.9863], ["O", 0.9431, 0.0813, 0.8208], ["O", 0.0229, 0.5069, 0.6685], ["Al", 0.0867, 0.983, 0.6992], ["Al", 0.597, 0.4369, 0.6938], ["O", 0.464, 0.3587, 0.6772], ["O", 0.9408, 0.2817, 0.6514], ["Al", 0.1435, 0.5504, 0.7083], ["O", 0.1018, 0.1054, 0.4398], ["O", 0.6979, 0.1019, 0.8693], ["O", 0.3998, 0.8107, 0.5772], ["Sc", 0.3859, 0.6167, 0.9165], ["O", 0.5139, 0.4983, 0.9072], ["O", 0.7407, 0.4067, 0.6663], ["Al", 0.6789, 0.1141, 0.7659], ["O", 0.1779, 0.6604, 0.6661], ["Al", 0.8992, 0.409, 0.6814], ["O", 0.9081, 0.1176, 0.5961], ["O", 0.791, 0.3744, 0.5734], ["O", 0.5942, 0.8757, 0.8682], ["O", 0.4272, 0.8023, 0.6696], ["Sc", 0.8339, 0.2318, 0.8526], ["O", 0.1231, 0.6202, 0.9866], ["Sc", 0.1307, 0.5381, 0.8525], ["O", 0.7561, 0.3747, 0.8853], ["Al", 0.9569, 0.7091, 0.7768], ["Al", 0.7609, 0.3106, 0.5184], ["Al", 0.9489, 0.0072, 0.7735], ["Al", 0.3254, 0.7315, 0.7831], ["O", 0.6234, 0.9005, 0.5489], ["Al", 0.5811, 0.7341, 0.6715], ["O", 0.596, 0.1963, 0.6287], ["O", 0.0577, 0.0875, 0.7409], ["Al", 0.9399, 0.7476, 0.9053], ["Al", 0.2008, 0.8095, 0.862], ["O", 0.0014, 0.858, 0.775], ["O", 0.9797, 0.6036, 0.8187], ["O", 0.4486, 0.4777, 0.4753], ["O", 0.6516, 0.54, 0.8305], ["O", 0.1136, 0.3926, 0.7998], ["O", 0.2082, 0.4029, 0.7161], ["O", 0.2545, 0.2725, 0.6357], ["O", 0.5638, 0.5964, 0.6982], ["Al", 0.7692, 0.3518, 0.7652], ["O", 0.2658, 0.1456, 0.8059], ["O", 0.4413, 0.0912, 0.5543], ["O", 0.2694, 0.6061, 0.5346], ["Sc", 0.3835, 0.0621, 0.7645], ["O", 0.7913, 0.9996, 0.7544], ["O", 0.6832, 0.806, 0.7048], ["O", 0.6924, 0.9506, 0.9444], ["Sc", 0.429, 0.2492, 0.5996], ["O", 0.6687, 0.2005, 0.7203], ["O", 0.931, 0.9186, 0.4467], ["O", 0.0916, 0.7216, 0.8883], ["Sc", 0.4524, 0.9222, 0.9245], ["O", 0.2125, 0.7051, 0.8198], ["Al", 0.2849, 0.7531, 0.6907], ["Sc", 0.771, 0.2623, 0.6195], ["O", 0.9014, 0.3645, 0.4396], ["Sc", 0.6229, 0.6164, 0.7688], ["Al", 0.9086, 0.9943, 0.6365], ["Al", 0.2568, 0.7444, 0.5636], ["O", 0.7141, 0.1471, 0.5405], ["O", 0.0679, 0.0487, 0.6489], ["Al", 0.0352, 0.8486, 0.5625], ["O", 0.9325, 0.956, 0.5306], ["Al", 0.7883, 0.9206, 0.7057], ["Al", 0.4173, 0.517, 0.5279], ["O", 0.7679, 0.4781, 0.5074], ["O", 0.3698, 0.8732, 0.4454], ["Sc", 0.1662, 0.248, 0.7634], ["Al", 0.5573, 0.7692, 0.5678], ["Al", 0.6873, 0.6208, 0.5046], ["O", 0.4171, 0.061, 0.8737], ["O", 0.8171, 0.4801, 0.9624], ["O", 0.0498, 0.5151, 0.463], ["O", 0.541, 0.6353, 0.5344], ["O", 0.7936, 0.6761, 0.7835], ["Al", 0.2632, 0.1057, 0.8603], ["Al", 0.0226, 0.3663, 0.495], ["Al", 0.0516, 0.6228, 0.6303], ["Al", 0.8009, 0.731, 0.5995], ["O", 0.3611, 0.8021, 0.879], ["O", 0.9684, 0.1572, 0.8928], ["Al", 0.8633, 0.5192, 0.5565], ["Sc", 0.0813, 0.2109, 0.6242], ["O", 0.7066, 0.2581, 0.4697], ["Al", 0.7239, 0.9517, 0.8904], ["Al", 0.3458, 0.9722, 0.5744], ["O", 0.3039, 0.4902, 0.9565], ["Al", 0.9938, 0.0158, 0.8677], ["O", 0.9444, 0.7666, 0.9588], ["O", 0.3422, 0.032, 0.6247], ["O", 0.3667, 0.8939, 0.7943], ["O", 0.028, 0.596, 0.7441], ["O", 0.2894, 0.5083, 0.8766], ["Al", 0.3799, 0.9636, 0.6705], ["Sc", 0.3745, 0.3549, 0.9093], ["Al", 0.8745, 0.1044, 0.5416], ["O", 0.9233, 0.2466, 0.517], ["Al", 0.9062, 0.8392, 0.4913], ["O", 0.8838, 0.8972, 0.8832], ["Al", 0.6158, 0.1189, 0.6768], ["O", 0.851, 0.4238, 0.8084], ["O", 0.1629, 0.2986, 0.4784], ["O", 0.2385, 0.9127, 0.6986], ["O", 0.1548, 0.9722, 0.865], ["Al", 0.583, 0.0438, 0.5281], ["O", 0.6229, 0.6197, 0.4477], ["O", 0.1948, 0.7123, 0.4658], ["O", 0.8479, 0.6194, 0.8864], ["O", 0.0179, 0.4846, 0.5368], ["O", 0.9429, 0.9046, 0.689], ["O", 0.1182, 0.7193, 0.5917], ["O", 0.9017, 0.6041, 0.6085], ["O", 0.442, 0.2691, 0.9569], ["O", 0.0099, 0.4191, 0.8885], ["Al", 0.9856, 0.4678, 0.779], ["Al", 0.0681, 0.2763, 0.9094], ["Al", 0.4721, 0.8318, 0.8358], ["O", 0.3177, 0.9753, 0.9584], ["O", 0.1977, 0.9056, 0.5572], ["O", 0.6335, 0.6231, 0.9887], ["O", 0.5428, 0.0911, 0.7958], ["O", 0.9091, 0.856, 0.6044], ["O", 0.543, 0.0246, 0.4753], ["Al", 0.8133, 0.5756, 0.8313], ["O", 0.301, 0.1858, 0.7242], ["O", 0.2826, 0.666, 0.7358], ["Al", 0.8658, 0.469, 0.912], ["O", 0.2181, 0.2347, 0.8913], ["O", 0.909, 0.377, 0.7357], ["Al", 0.1143, 0.6164, 0.5018], ["O", 0.6426, 0.739, 0.6181], ["O", 0.012, 0.7424, 0.5187], ["Al", 0.6081, 0.4314, 0.8692], ["O", 0.7483, 0.2233, 0.7968], ["O", 0.1351, 0.1173, 0.986], ["O", 0.758, 0.0284, 0.6631], ["O", 0.774, 0.7504, 0.4755], ["Al", 0.3146, 0.3114, 0.6873], ["O", 0.4807, 0.7021, 0.8], ["O", 0.4933, 0.0337, 0.7006], ["O", 0.5146, 0.2979, 0.8606], ["O", 0.6461, 0.4397, 0.7481], ["O", 0.0162, 0.3032, 0.9593], ["Al", 0.5458, 0.1418, 0.8509], ["O", 0.7751, 0.6681, 0.5502]]}, "definitions": "The barrier for holes is the channel's valence edge less the insulator's, and that for electrons is the insulator's conduction edge less the channel's. By our own rule, the glass's valence edge passes over one filled level for every 20 anions, which in oxides usually puts it 0.2 to 0.7 eV under the highest, and with nitrogen can put it further. Its conduction edge passes over up to as many empty levels that are spread over fewer than ten atoms.", "run_times": ["r²SCAN and HSE06 on the channel's crystal in our DFT code (8 atoms): 26 s on 16 vCPUs (Intel Xeon).", "melt, quench and vibrations of the glass with PET-MAD, 6 runs (125 atoms): 2,991 to 3,122 s each on 4 vCPUs (AMD EPYC).", "r²SCAN relaxation of the glass in our DFT code, 6 runs (125 atoms): 108 to 453 s each on 16 vCPUs (AMD EPYC, Intel Xeon).", "levels of the glass in our DFT code, once with HSE06 and twice with dielectric-dependent PBE0, 6 runs (125 atoms): 178 to 411 s each on 16 vCPUs (AMD EPYC, Intel Xeon).", "melt and quench of the insulator on the channel with PET-MAD, 10 runs (239 atoms): 717 to 1,702 s each on 16 vCPUs (AMD EPYC, Intel Xeon).", "r²SCAN relaxation of the stack in our DFT code, 10 runs (239 atoms): 84 to 272 s each on 16 vCPUs (AMD EPYC, Intel Xeon)."]}